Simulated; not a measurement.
{"formula": "K6Si2OS6", "space_group": "P2_1/c", "property": "Bader charges", "method": {"name": "r²SCAN+rVV10, with Bader's analysis of the density", "program": "our DFT code", "known_error": "In our tests on over 100 crystals, our DFT code's and VASP's mean charges of an element differed by 0.01 e in the median, and by about 0.3 e at most, in perchlorates, where our DFT code's match a calculation with all the electrons."}, "notes": ["A Bader charge is not an oxidation state: in a salt it's usually smaller, and in an alloy it also counts how the atoms share the space.", "Our own script averages the atoms' charges, and gives any maximum of the density on a bond between two like atoms of a non-metal or metalloid to those atoms.", "The remaining notes are on the crystal's structure and ground state.", "The gap in r²SCAN+rVV10 is typically 20 to 30% too narrow, by our tests."], "values": {"mean_charges_e": {"K": 0.82, "Si": 2.88, "O": -1.73, "S": -1.49}, "mean_basin_volumes_Å3": {"K": 21.8, "Si": 4.8, "O": 16.3, "S": 37.9}}, "structure": {"cell": {"a": 8.623, "b": 11.625, "c": 8.285, "beta": 111.44}, "sites": [["K", "4e", 0.0494, 0.2195, 0.6916], ["K", "4e", 0.2692, 0.5629, 0.2821], ["K", "4e", 0.4954, 0.1707, 0.4892], ["Si", "4e", 0.1851, 0.5106, 0.6508], ["O", "2a", 0, 0, 0], ["S", "4e", 0.1623, 0.0237, 0.3925], ["S", "4e", 0.259, 0.682, 0.6312], ["S", "4e", 0.3313, 0.1161, 0.0885]], "relaxed_in": "r²SCAN+rVV10", "starting_structure": "a calculated one from the Materials Project"}, "ground_state": {"method": "r²SCAN+rVV10", "program": "our DFT code", "energy_above_hull_meV_per_atom": 0, "magnetic_order": "none"}, "run_times": {"this_property": ["Our DFT code, r²SCAN+rVV10 single point with Bader charges (30 atoms, 48 k-points): 30 s on 16 vCPUs (AMD EPYC)."]}}